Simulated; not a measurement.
{"formula": "NbFeNi", "space_group": "Imma", "property": "magnetic ground state among collinear orders", "method": {"name": "r²SCAN", "program": "dft", "known_error": "On metals of V to Ni other than oxides and halides in our tests, it told rightly whether a magnet has a net moment or is an antiferromagnet in 82 of 96, made strong magnets' net moments 14% too large on average, and gave moments to 13 of 22 that have no magnetic order. Its competing phases and elements may have used any of our builds. Put on one zero, their energies agreed within 0.13 meV per atom in nine of ten, but about one magnetic run in fifty ended in another state."}, "notes": ["The moments are spins alone, and a site's is that within a sphere whose radius is about 0.4 of its atom's shortest bond.", "r²SCAN puts the magnetic metals Cr, Fe and Co too low in energy beside many of their compounds, so one that has been made can seem unstable, most of all where that element is among its competing phases.", "Plain r²SCAN's moments in the antiferromagnetic metals that we tested were about right where the measured ones are large, but 1 to 2 μB too high where those are about 2 μB or less. Plain r²SCAN also gives moments, small or large, to many metals that have no magnetic order."], "caution": "Some of these results are doubtful; see the notes after them.", "structure": {"cell": {"a": 4.764, "b": 4.837, "c": 6.862}, "sites": [["Nb", "4e", 0, 0.25, 0.6236], ["Fe", "4c", 0.25, 0.25, 0.25], ["Ni", "4a", 0, 0, 0]], "relaxed_in": "r²SCAN", "starting_structure": "a calculated one from the Alexandria database"}, "values": {"magnetic_order": "antiferromagnetic", "kind_of_order_is_decided_in_this_method": true, "net_moment_μB_per_formula_unit": 0.0, "site_moments_μB": {"Nb": [0.15, -0.15], "Fe": [2.53, -2.53], "Ni": [0.36, -0.36, 0.0]}, "list_of_orders": [{"order": "the ground state's order (spins opposed in none of the Fe–Fe pairs at 2.38 Å, half at 4.20 Å and all at 6.84 Å)", "energy_meV_per_magnetic_atom": -39}, {"order": "spins opposed in none of the Fe–Fe pairs at 2.38 Å, half at 4.20 Å and none at 6.84 Å", "energy_meV_per_magnetic_atom": -36}, {"order": "spins opposed in none of the Fe–Fe pairs at 2.38 Å, 3/4 at 4.20 Å and half at 6.84 Å", "energy_meV_per_magnetic_atom": -27}, {"order": "spins opposed in none of the Fe–Fe pairs at 2.38 Å, all at 4.20 Å and none at 6.84 Å", "energy_meV_per_magnetic_atom": -8.2}, {"order": "parallel spins", "energy_meV_per_magnetic_atom": 0}, {"order": "spins opposed in all of the Fe–Fe pairs at 2.38 Å, none at 4.20 Å and none at 6.84 Å", "energy_meV_per_magnetic_atom": 76}]}, "ground_state": {"method": "r²SCAN", "program": "dft", "energy_above_hull_meV_per_atom": 64}, "notes_on_the_results": {"notes": ["By their coarse meshes of k-points, the list's energies can be several meV off.", "Spins are parallel out to 2.38 Å, and opposed in half of the Fe–Fe pairs at 4.20 Å and in none at 4.76 Å. The spins form alternating (011) layers, 4.0 Å apart.", "This is the lowest state found from 13 collinear starts. The list's distances and energies, per Fe, are from rougher runs with fewer k-points, on the structure relaxed from parallel spins. With the two compared states relaxed and with the full k-points, this state lies 41 meV per Fe below parallel spins. The list leaves out further states, from +49 up.", "In its magnetic order, a distortion strains the crystal by up to 0.2%, which is averaged out in the structure that is given."]}}